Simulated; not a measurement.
{"formula": "BiCu3S3", "space_group": "P2_12_12_1", "property": "point defect", "of": {"defect": "N on S's site", "site": ["S", "4a", 0.1019, 0.8271, 0.0585]}, "method": {"name": "r²SCAN supercell at one k-point, searched from several starting structures in PBEsol, corrected for its size, and set against HSE06's band edges", "program": "VASP 6.6.1, with our DFT code for the band edges and the permittivity, and pydefect 0.10.1 for the correction", "known_error": "Twenty-four acceptors' levels were 0.26 eV from measured ones on average, and mostly too deep; formation energies were 0.5 eV off for Schottky and Frenkel pairs, nearly all in halides, and a like calculation of neutral oxygen vacancies was 0.8 eV off."}, "notes": ["Charges from +1 to −1 were calculated, in a supercell of 56 atoms whose images lie 10.2 Å apart. There, at one mean-value k-point, away from Γ, VASP relaxed twelve defect structures with PBEsol, and then, with r²SCAN, the best at each charge that the defect held. A relaxation stops, often at its first step in the second functional, once it is predicted to gain under 4 meV more in the first or 8 meV in the second, and that gain is counted. One that runs out of steps may have up to 50 meV left. The size correction (after Kumagai and Oba) uses a static permittivity of 12.9 to 15.9 by axis. Of three sites it is on the one that is lowest at a charge of −1, by 0.05 and 0.21 eV in PBEsol. Its other charges were started only there, and on another site its levels may differ.", "N₂ is taken as no richer than at 1000 K and 1 bar, and all else is at 0 K.", "The remaining notes are on the crystal's structure and ground state.", "r²SCAN puts Cu's and Ag's filled d levels too high, so such a compound's gap is typically 0.6 to 1.1 eV too narrow, and can close.", "With spin–orbit coupling a gap in r²SCAN is usually too narrow, so it needn't be nearer the real one than the gap without."], "caution": "Some of these results are doubtful; see the notes after them.", "structure": {"cell": {"a": 6.659, "b": 7.73, "c": 10.46}, "sites": [["Bi", "4a", 0.1232, 0.1961, 0.263], ["Cu", "4a", 0.0256, 0.5599, 0.5417], ["Cu", "4a", 0.0645, 0.1734, 0.5962], ["Cu", "4a", 0.1282, 0.3637, 0.9145], ["S", "4a", 0.0932, 0.8088, 0.4271], ["S", "4a", 0.1019, 0.8271, 0.0585], ["S", "4a", 0.118, 0.5514, 0.7491]], "relaxed_in": "r²SCAN", "starting_structure": "a measured one from the Crystallography Open Database"}, "values": {"host_band_gap_eV": 1.71, "stable_charges": [0, -1], "transition_levels": [{"charges": "0/-1", "above_valence_band_eV": 0.76, "below_conduction_band_eV": 0.95}], "formation_energy_with_fermi_level_at_valence_band_top_eV": {"+1": 3.71, "0": 2.75, "-1": 3.51}, "formation_energy_with_fermi_level_in_mid_gap_eV": 2.65, "growth_for_these_energies": {"favours_the_defect": "most", "chemical_potentials_from_elements_at_0_K_eV": {"N": -1.03, "S": -0.67}, "in_equilibrium_with": ["the phases into which the crystal would decompose, in its place", "elemental Cu", "N₂ gas at 1000 K and 1 bar", "solid Cu₃S₂ (structure by analogy)"]}, "unpaired_electrons": {"0": 1, "-1": 0}}, "ground_state": {"method": "r²SCAN", "program": "our DFT code", "energy_above_hull_meV_per_atom": 12, "magnetic_order": "none"}, "notes_on_the_results": {"notes": ["Aligned by the mean electrostatic potential, HSE06's valence-band top lies 0.70 eV below r²SCAN's, and its conduction-band bottom level with r²SCAN's, whose gap is 1.01 eV with the supercell's settings. These values leave out spin–orbit coupling, which narrows the ground state's gap by 0.38 eV. Unless it is said below, a deep level stays put while those edges move, so its depth changes by that edge's shift.", "At a charge of −1, it has 3 Cu at 1.87 to 1.95 Å and 1 Bi at 2.16 Å, where S had 3 Cu at 2.25 to 2.29 Å and 1 Bi at 2.60 Å, and lies 0.3 Å off the site, and 2 Cu atoms have moved 0.9 Å off their sites. At a charge of 0, with one unpaired electron and 64% of the atoms' spin on one N and three Cu, it has 3 Cu at 1.89 to 1.98 Å and 1 Bi at 2.19 Å, where S had 3 Cu at 2.25 to 2.29 Å and 1 Bi at 2.60 Å.", "These energies put the crystal 12 meV per atom above its competing phases of other formulas, which is within the functional's error, so it is taken as level with them, which narrows the chemical potentials' range or fixes them.", "The following capture's numbers are only for information, and aren't settled, since its level may in truth be shallow. At a charge of 0 the defect can capture an electron from the conduction-band bottom, which frees 0.95 eV. The atoms then move, by 10.1 amu^½ Å in mass-weighted distance, and give 0.28 eV to phonons, so the emission peaks at 0.67 eV. Of that relaxation, 0.05 eV is the correction for the cell's size, mostly for the ions' polarisation beyond it. The motion and its forces are only those within the cell. By the forces that set off that motion, the phonons' mean energy is 22 meV, and so the Huang–Rhys factor is 12. That makes the band 0.19 eV wide at half its height in the cold, and 0.29 eV at 300 K. The two states' parabolas cross 0.41 eV up, which is the classical barrier to capture without light. Any error in HSE06's gap passes into these energies.", "At a charge of +1, where it isn't stable, the last carriers may be the band's own, which only so small a cell holds near the defect. The depth of the level (0/−1) is nearly all the valence-band top's move to HSE06's and the size correction, so it may in truth be shallow. Only the nearest neighbours are listed, so longer bonds may be left out.", "The remaining notes are on the crystal's structure and ground state.", "The ground state's band edges weren't searched for again with spin–orbit coupling, so its gap with that may be too wide."]}, "run_times": {"this_property": ["Our DFT code, r²SCAN single point (28 atoms, 24 k-points): 42 s on 4 vCPUs (AMD EPYC).", "Our DFT code, HSE06 single point with band energies (28 atoms, 36 k-points, bands at 4 k-points): 11 min on 32 vCPUs (Intel Xeon).", "Our DFT code, r²SCAN single point with band energies (28 atoms, 54 k-points, bands at 4 k-points): 18 s on 16 vCPUs (Intel Xeon).", "Our DFT code, r²SCAN DFPT Γ-point phonons, permittivity and Born charges with their ground state (28 atoms, 54 k-points, further k-points of its own for the field's response): 6.0 min on 16 vCPUs (AMD EPYC).", "pydefect, finite-size charge corrections, 19 runs: 2 to 4 s each on 4 vCPUs (AMD EPYC), summing to 47 s.", "Its runs, timed or not, include those on the perfect crystal, and any on an element, but not those behind its hull of competing phases."]}}